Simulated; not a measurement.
{"formula": "Ni2PtAl3", "space_group": "P-3m1", "property": "Bader charges", "method": {"name": "r²SCAN, with Bader's analysis of the density", "program": "our DFT code", "known_error": "In our tests on over 100 crystals, our DFT code's and VASP's mean charges of an element differed by 0.01 e in the median, and by about 0.3 e at most, in perchlorates, where our DFT code's match a calculation with all the electrons."}, "notes": ["Sites are numbered by element in the order of the structure's list, and are given only where an element's atoms differ by 0.05 e or more.", "A Bader charge is not an oxidation state: in a salt it's usually smaller, and in an alloy it also counts how the atoms share the space.", "Our own script averages the atoms' charges, and gives any maximum of the density on a bond between two like atoms of a non-metal or metalloid to those atoms.", "Electrons between the atoms, as in an electride, count as an atom's unless the density has a maximum there.", "The values leave out spin–orbit coupling."], "structure": {"cell": {"a": 4.153, "c": 10.204}, "sites": [["Ni", "1a", 0, 0, 0], ["Ni", "1b", 0, 0, 0.5], ["Ni", "2d", "1/3", "2/3", 0.1635], ["Pt", "2d", "1/3", "2/3", 0.6695], ["Al", "2c", 0, 0, 0.2399], ["Al", "2d", "1/3", "2/3", 0.4169], ["Al", "2d", "1/3", "2/3", 0.9242]], "relaxed_in": "r²SCAN", "starting_structure": "a calculated one from the Alexandria database"}, "values": {"mean_charges_e": {"Ni": -1.38, "Pt": -3.19, "Al": 1.98}, "charges_of_unlike_sites_e": {"Ni1": -1.92, "Ni2": -0.88, "Ni3": -1.35, "Al1": 2.0, "Al2": 2.1, "Al3": 1.85}, "mean_basin_volumes_Å3": {"Ni": 16.5, "Pt": 26.6, "Al": 5.5}}, "ground_state": {"method": "r²SCAN", "program": "our DFT code", "energy_above_hull_meV_per_atom": 33, "magnetic_order": "none"}, "run_times": {"this_property": ["Our DFT code, r²SCAN single point with Bader charges (12 atoms, 576 k-points): 40 s on 4 vCPUs (AMD EPYC)."]}}